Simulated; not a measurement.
{"series": "Fluorite oxides with 1 Si on cation sites and 1 Ce on cation sites, in a cell of 32 formula units, stress-free", "what_changes": "the host", "about": "These values are gathered from the members' own records, and the series may have further members that aren't given here. A pair of members is compared in the methods that have both. The methods disagree on it if two put it in opposite orders, each by more than any stated margin, and it's otherwise too close to tell if one is within that margin. Signs are counted likewise. A percentage is null where the mean size is within the margin. Agreement between methods doesn't show that they're right.", "quantities": [{"quantity": "the monoclinic (P2₁/c) phase's energy over the polar phase's, in meV per formula unit"}, {"quantity": "the tetragonal (P4₂/nmc) phase's energy over the polar phase's, in meV per formula unit"}, {"quantity": "the polar phase's gap, in eV", "methods_and_checks": ["DFT, from structures that the learned potential PET-MAD proposed. Each semilocal functional has its own relaxations, and any other method is a single point on those of r²SCAN+rVV10. The gap counts a defect's level. The nearest checks against measurements follow. The HSE06 gap, against a film of Hf0.5Zr0.5O2: 6% too high on 1 value (mark 10%). This met our marks."], "members": [{"member": "Hf0.5Zr0.5O2", "r²SCAN+rVV10": 2.32, "r²SCAN": 2.27, "PBEsol": 2.05, "HSE06": 3.96}, {"member": "HfO2", "r²SCAN+rVV10": 2.33, "r²SCAN": 2.3, "PBEsol": 2.04, "HSE06": 3.97}, {"member": "ZrO2", "r²SCAN+rVV10": 2.32, "r²SCAN": 2.36, "PBEsol": 2.03, "HSE06": 3.96}], "agreement": {"margin": 0.03, "all methods": {"on_each_member's_sign": {"agree": 3, "disagree": 0}, "on_each_pair's_order": {"agree": 0, "disagree": 0, "too_close_to_tell": 3}}, "r²SCAN against r²SCAN+rVV10": {"on_each_member's_sign": {"agree": 3, "disagree": 0}, "on_each_pair's_order": {"agree": 0, "disagree": 0, "too_close_to_tell": 3}, "mean_difference": -0.0133, "mean_absolute_difference_as_percent_of_the_mean_size": 1.7, "mean_absolute_difference_in_changes_between_members_as_percent_of_their_mean_size": null}, "PBEsol against r²SCAN+rVV10": {"on_each_member's_sign": {"agree": 3, "disagree": 0}, "on_each_pair's_order": {"agree": 0, "disagree": 0, "too_close_to_tell": 3}, "mean_difference": -0.283, "mean_absolute_difference_as_percent_of_the_mean_size": 12.2, "mean_absolute_difference_in_changes_between_members_as_percent_of_their_mean_size": null}, "HSE06 against r²SCAN+rVV10": {"on_each_member's_sign": {"agree": 3, "disagree": 0}, "on_each_pair's_order": {"agree": 0, "disagree": 0, "too_close_to_tell": 3}, "mean_difference": 1.64, "mean_absolute_difference_as_percent_of_the_mean_size": 70.6, "mean_absolute_difference_in_changes_between_members_as_percent_of_their_mean_size": null}}}, {"quantity": "the barrier to uniform reversal by the tetragonal structure, in meV per formula unit"}, {"quantity": "the barrier to uniform reversal across the cation planes, in meV per formula unit"}, {"quantity": "the barrier on the lowest free path found, in meV per formula unit"}, {"quantity": "the polarisation that reverses by the tetragonal structure, in μC/cm²", "methods_and_checks": ["DFT, from structures that the learned potential PET-MAD proposed. Each semilocal functional has its own relaxations, and any other method is a single point on those of r²SCAN+rVV10. The nearest checks against measurements follow, for r²SCAN+rVV10. The polarisation by the tetragonal route, against spontaneous ones inferred from Y-doped HfO2 films: 12% off on 3 values (mark 20%). This met our marks. That polarisation, against √3 times the remanent one of (111) HfO2 films with Ce, Y or Zr: 2.1 times as large on 5 values (mark 20%); the changes are 46% off; 2 of 2 go the right way. This missed our marks. A remanent value counts only the part of a film that is polar and switches."], "members": [{"member": "Hf0.5Zr0.5O2", "r²SCAN+rVV10": 48.6, "r²SCAN": 46.4, "PBEsol": 49.1}, {"member": "HfO2", "r²SCAN+rVV10": 48.8, "r²SCAN": 46.6, "PBEsol": 49.1}, {"member": "ZrO2", "note": "Its own record lists a doubt. In LDA, the reversed state of the route by the tetragonal structure relaxed to a structure nearer to the tetragonal phase.", "r²SCAN+rVV10": 40.9, "r²SCAN": 39.0, "PBEsol": 43.0}], "agreement": {"margin": 0.3, "all methods": {"on_each_member's_sign": {"agree": 3, "disagree": 0}, "on_each_pair's_order": {"agree": 2, "disagree": 0, "too_close_to_tell": 1}}, "r²SCAN against r²SCAN+rVV10": {"on_each_member's_sign": {"agree": 3, "disagree": 0}, "on_each_pair's_order": {"agree": 2, "disagree": 0, "too_close_to_tell": 1}, "mean_difference": -2.1, "mean_absolute_difference_as_percent_of_the_mean_size": 4.6, "mean_absolute_difference_in_changes_between_members_as_percent_of_their_mean_size": 3.8}, "PBEsol against r²SCAN+rVV10": {"on_each_member's_sign": {"agree": 3, "disagree": 0}, "on_each_pair's_order": {"agree": 2, "disagree": 0, "too_close_to_tell": 1}, "mean_difference": 0.967, "mean_absolute_difference_as_percent_of_the_mean_size": 2.1, "mean_absolute_difference_in_changes_between_members_as_percent_of_their_mean_size": 22.8}}}, {"quantity": "the polarisation that reverses across the cation planes, in μC/cm²", "methods_and_checks": ["DFT, from structures that the learned potential PET-MAD proposed. Each semilocal functional has its own relaxations, and any other method is a single point on those of r²SCAN+rVV10. The nearest checks against measurements follow, for r²SCAN+rVV10. The polarisation by the tetragonal route, against spontaneous ones inferred from Y-doped HfO2 films: 12% off on 3 values (mark 20%). This met our marks. That polarisation, against √3 times the remanent one of (111) HfO2 films with Ce, Y or Zr: 2.1 times as large on 5 values (mark 20%); the changes are 46% off; 2 of 2 go the right way. This missed our marks. A remanent value counts only the part of a film that is polar and switches."], "members": [{"member": "Hf0.5Zr0.5O2", "r²SCAN+rVV10": 72.4, "r²SCAN": 73.9, "PBEsol": 72.1}, {"member": "HfO2", "r²SCAN+rVV10": 73.9, "r²SCAN": 75.5, "PBEsol": 73.5}, {"member": "ZrO2", "r²SCAN+rVV10": 73.6, "r²SCAN": 75.4, "PBEsol": 73.0}], "agreement": {"margin": 0.3, "all methods": {"on_each_member's_sign": {"agree": 3, "disagree": 0}, "on_each_pair's_order": {"agree": 2, "disagree": 0, "too_close_to_tell": 1}}, "r²SCAN against r²SCAN+rVV10": {"on_each_member's_sign": {"agree": 3, "disagree": 0}, "on_each_pair's_order": {"agree": 2, "disagree": 0, "too_close_to_tell": 1}, "mean_difference": 1.63, "mean_absolute_difference_as_percent_of_the_mean_size": 2.2, "mean_absolute_difference_in_changes_between_members_as_percent_of_their_mean_size": 20.0}, "PBEsol against r²SCAN+rVV10": {"on_each_member's_sign": {"agree": 3, "disagree": 0}, "on_each_pair's_order": {"agree": 2, "disagree": 0, "too_close_to_tell": 1}, "mean_difference": -0.433, "mean_absolute_difference_as_percent_of_the_mean_size": 0.6, "mean_absolute_difference_in_changes_between_members_as_percent_of_their_mean_size": 20.0}}}]}